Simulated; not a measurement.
{"formula": "BaPdCu2", "space_group": "R3m", "property": "electric field gradients and quadrupole couplings", "method": {"name": "r²SCAN", "program": "our DFT code", "known_error": "In our tests on 74 crystals, 83 quadrupole couplings of various elements lay typically 10% from the measured ones, and within 25% four times in five, though small ones can be far off."}, "notes": ["The gradients are for atoms at rest. Vzz is the tensor's principal value of largest size. A coupling is the size of eQVzz/h, for the isotope's tabulated quadrupole moment Q (Stone, IAEA, INDC(NDS)-0833, 2021). A site's number counts its element's sites in the structure's order.", "The gradient at Pd is what is left of large parts that cancel. In our repeats of gradients over 0.3 × 10²¹ V/m² that passed our other checks, our DFT code's and VASP's sizes differed by over a quarter at 3 of 36 sites of Pd and 12 of 55 of Pt."], "caution": "Some of these results are doubtful; see the notes after them.", "values": {"sites": {"Ba": {"Vzz_1e21_V_per_m2": -15.0, "asymmetry": 0.0, "isotope": "137Ba", "quadrupole_coupling_size_MHz": 85.5, "highest_NQR_line_MHz": 42.7}, "Pd": {"Vzz_1e21_V_per_m2": 11.3, "asymmetry": 0.0, "isotope": "105Pd", "quadrupole_coupling_size_MHz": 180, "highest_NQR_line_MHz": 54.0}, "Cu1": {"Vzz_1e21_V_per_m2": 5.55, "asymmetry": 0.0, "Vzz_axis": "along c", "isotope": "63Cu", "quadrupole_coupling_size_MHz": 29.5, "highest_NQR_line_MHz": 14.8}, "Cu2": {"Vzz_1e21_V_per_m2": 7.36, "asymmetry": 0.0, "Vzz_axis": "along c", "isotope": "63Cu", "quadrupole_coupling_size_MHz": 39.1, "highest_NQR_line_MHz": 19.6}}}, "structure": {"cell": {"a": 4.34, "c": 16.319}, "sites": [["Ba", "3a", 0, 0, 0], ["Pd", "3a", 0, 0, 0.1902], ["Cu", "3a", 0, 0, 0.4983], ["Cu", "3a", 0, 0, 0.8142]], "relaxed_in": "r²SCAN", "starting_structure": "a calculated one from the Alexandria database"}, "ground_state": {"method": "r²SCAN", "program": "our DFT code", "energy_above_hull_meV_per_atom": 59, "magnetic_order": "none"}, "notes_on_the_results": {"notes": ["By Löwdin's projections, Cu1's d orbitals hold 9.78 electrons, and dxy + dx²−y² − (dxz + dyz)/2 − dz² is −0.04, with z along the axis of Vzz; Cu2's d orbitals hold 9.78 electrons, and dxy + dx²−y² − (dxz + dyz)/2 − dz² is −0.02, with z along the axis of Vzz. These counts move charge from anions to cations, so they compare only between sites with like neighbours, and to about 0.03 electron. A positive imbalance makes Vzz more positive, but uneven p orbitals, which aren't counted, often outweigh it.", "At Ba and Pd, a coarser mesh of k-points may change the gradient by up to a quarter, or by 0.04 × 10²¹ V/m² where it is small."]}, "run_times": {"this_property": ["Our DFT code, r²SCAN single point with electric field gradients, 2 runs (4 atoms): 20 s (5,324 k-points) and 39 s (12,544 k-points) on 16 vCPUs (AMD EPYC).", "Our DFT code, r²SCAN single point (4 atoms, 2,560 k-points): 53 s on 4 vCPUs (AMD EPYC).", "Together these used 19 vCPU-minutes."]}}